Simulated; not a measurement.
{"formula": "MnVSbO6", "space_group": "Pbcn", "property": "band gap", "method": {"name": "HSE06, without phonons or spin–orbit coupling, but for the values that name the coupling", "program": "dft", "known_error": "In our tests on 44 magnetic insulators of 3d metals, HSE06 missed the measured gap, mostly an edge of absorption, by 0.7 eV on average, and was usually too wide."}, "notes": ["The least direct gap is taken within one spin.", "HSE06's band edges were sought on its k-mesh, at points where the ground state's bands lie at or near their edges, and where its own levels pointed to a narrower gap. So a place that symmetry doesn't fix is usually taken from those bands, and is only rough.", "That is with the moments along c, and is only an estimate, since a magnet's band edges may be other states in the two methods.", "Coordinates of k are in the reciprocal axes of the conventional cell.", "The remaining notes are on the crystal's structure and ground state.", "r²SCAN+U can choose the wrong magnetic order, or give one to a crystal that really has none."], "caution": "The crystal's structure or ground state is in some doubt; see the notes after the results.", "structure": {"cell": {"a": 4.658, "b": 17.191, "c": 4.96}, "sites": [["Mn", "4c", 0, 0.0583, 0.25], ["V", "4c", 0, 0.3983, 0.25], ["Sb", "4c", 0, 0.7184, 0.25], ["O", "8d", 0.204, 0.3673, 0.5573], ["O", "8d", 0.2453, 0.2947, 0.0752], ["O", "8d", 0.2485, 0.4571, 0.1111]], "relaxed_in": "r²SCAN+U (U = 1.7 eV on Mn and 1 eV on V)", "starting_structure": "a measured one from the Crystallography Open Database"}, "values": {"band_gap_eV": 2.08, "gap_type": "indirect", "valence_top_at": "near k = (0.17, 0.42, 0.37)", "conduction_bottom_at": "Γ", "least_direct_gap_eV": 2.37, "least_direct_gap_at": "Γ", "band_gap_with_spin_orbit_eV": 2.08, "sizes_of_the_largest_moments_within_atomic_spheres_μB": {"Mn": 4.17, "V": 0.17}}, "ground_state": {"method": "r²SCAN+U", "program": "dft", "energy_above_hull_meV_per_atom": 0, "band_gap_eV": 1.22, "band_gap_with_spin_orbit_eV": 1.22, "magnetic_order": "ferromagnetic", "kind_of_order_is_decided_in_this_method": false}, "notes_on_the_results": {"notes": ["Both edges belong to the majority spin.", "Spin–orbit coupling doesn't change the gap in r²SCAN+U on this structure, and so is taken not to change HSE06's.", "The remaining notes are on the crystal's structure and ground state.", "The magnetic order is undecided, since the lowest states are too close to rank with confidence."]}, "run_times": {"this_property": ["HSE06 single point with band energies (36 atoms, 18 k-points, bands at 1 k-point, spin-polarised): 94 s on 16 vCPUs (AMD EPYC)."]}}